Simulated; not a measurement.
{"material": "amorphous ZrSiO₄", "defect": "C in place of Si", "method": "These results are calculated by density functional theory, in the hybrid HSE06 unless a key names another functional. The film is modelled by 6 periodic cells, with no surface, which were chosen from 8 for a low energy, a wide gap and few dangling bonds. First the learned potential PET-MAD-S 1.6 quenched them from the melt at about 70 K/ps, with springs to keep hot anions from pairing. r²SCAN then aged each by keeping whichever of over 100 local disturbances lowered it, and r²SCAN+rVV10 relaxed it to zero stress. Plain r²SCAN then relaxed its atoms once more. Each site is a random Si atom of a cell. The film only relaxes about the defect, and isn't melted or annealed with it, so an impurity that was there during growth may be bonded otherwise. Our plane-wave PAW DFT code relaxed each charge at fixed volume and spin, first in r²SCAN (500 eV) from distorted starts and from the neighbouring charges' structures, and then in HSE06 (450 eV) from the best of those, at Γ. Spin–orbit coupling and zero-point motion are left out. Charged cells have Kumagai and Oba's correction, and vertical levels that of Gake et al., both in our own code, with the film's dielectric constants from perturbation theory in r²SCAN, at Γ in one to three of its cells.", "known_error": "In our tests, mostly on vacancies, H and main-group guests in oxides and nitrides, a site's thermodynamic level in HSE06 moved by 0.05 eV in VASP at the same structures (root mean square), by 0.2 in a cell four times as large, and by 0.2 with 60% more starts, which moved a mean of six sites by 0.1. Most hardly moved, and a few by 1 eV or more. Those starts moved HSE06's vertical levels by 0.4 eV, and formation energies in both HSE06 and r²SCAN by 0.2, apart from two sites in Si₃N₄. Where we compared them, HSE06's gaps of such cells lay from about 1.5 eV under measured ones (SiO₂ and AlN) to about 1 over (Nb₂O₅), so whether a level near an edge is in a real film's gap isn't settled.", "check_against_measurements": "In HSE06, eleven vertical levels in amorphous oxides were 0.9 eV from measured absorption, photoemission and detrapping energies (root mean square), which misses our bar of 0.6, though an absorption also has the attraction that these leave out. The error in a change was 1.2 eV, against 2.1 for predicting none. HSE06's thermodynamic levels in two silicate glasses failed against redox potentials in melts: under 80% of pairs were in order, and changes were worse than predicting none. A melt compensates each charge and these cells don't, and the errors follow the defect's charge, by about 1 eV for each unit.", "definitions": "A level is the Fermi level at which two relaxed charges are equal in energy, whatever barrier lies between them. A vertical level keeps the atoms of its first charge, and has no attraction between electron and hole. Each method's edges are its own highest filled and lowest empty levels of the same cell with nothing added. They can be tail states, and they and the film's own traps can lie on the miscoordinated atoms that a fast quench leaves. U is the level at which a charge gains an electron less that at which it loses one. It is given only at sites where every carrier is on or beside the defect, and the spin on the C changes in both steps with no bond between anions made or broken, so its mean needn't be the difference of the mean levels. A carrier counts as spread if under about half of it lies in a sphere of 15 atoms' volume. So small a cell can't hold a shallow, hydrogen-like state. A state with no unpaired electron is spin-restricted. Each method has its own state of each charge, which is the lowest that it found, except that one with a spread carrier has to be 0.7 eV lower to count, and one with a carrier trapped elsewhere 0.5 eV. Charges that weren't tried can be lower, as the film itself can trap further carriers. A bond is any contact within 0.45 Å of the covalent radii's sum that no third atom bridges at over 80°. Formation energies have the Fermi level at the method's own valence edge, and exchange atoms with graphite and Si. They leave out what the glass itself gained, where undoing the defect shows a gain. If the C held all the change, its formal valence would be the charge plus 4. An atom's spin or share is that in its Voronoi cell.", "charges_tried": ["+1", "0", "−1", "−2"], "site": "3 of 6", "place_angstrom": [4.3, 9.6, 2.57], "bonds_of_the_Si_that_was_there_in_r2scan": "O at 1.60, O at 1.62, O at 1.64, O at 1.67 Å", "the_host_cells_atoms_by_number_of_bonds_in_r2scan": {"O": {"2": 35, "3": 36, "4": 1}, "Si": {"4": 18}, "Zr": {"5": 2, "6": 12, "7": 4}}, "structure_before_relaxing_made_from_the_r2scan_host": {"lattice_angstrom": [[10.848, -0.002, -0.094], [0.002, 11.508, -0.171], [-0.094, -0.176, 11.243]], "positions_angstrom": {"O1": [0.78, 3.13, 5.16], "O2": [8.02, 4.83, 6.69], "O3": [3.99, 6.51, 6.01], "O4": [7.89, 0.67, 5.81], "O5": [2.69, 11.34, 8.39], "O6": [3.62, 6.67, 0.74], "O7": [9.21, 7.22, 9.17], "O8": [5.0, 9.96, 8.96], "O9": [8.06, 8.43, 2.76], "O10": [6.27, 6.5, 0.48], "O11": [8.39, 2.78, 8.98], "O12": [2.01, 3.77, 9.98], "O13": [9.93, 1.72, 6.6], "O14": [1.41, 6.09, 8.55], "O15": [4.26, 0.64, 5.85], "O16": [6.31, 8.15, 7.55], "O17": [3.59, 4.4, 3.79], "O18": [5.92, 10.49, 6.37], "O19": [2.33, 8.51, 7.72], "O20": [8.98, 3.4, 0.19], "O21": [10.34, 4.21, 2.33], "O22": [10.35, 4.62, 9.74], "O23": [9.97, 0.84, 4.06], "O24": [1.38, 7.99, 1.55], "O25": [10.65, 4.18, 7.25], "O26": [-0.04, 9.41, 8.21], "O27": [10.43, 7.43, 3.07], "O28": [1.72, 0.41, 10.93], "O29": [10.73, 1.99, 9.95], "O30": [5.35, 2.07, 4.16], "O31": [4.7, 7.31, 9.29], "O32": [9.02, 5.8, 1.0], "O33": [6.46, 0.85, 8.43], "O34": [1.26, 10.71, 3.89], "O35": [2.81, 1.86, 3.83], "O36": [6.04, 3.16, 10.44], "O37": [8.55, 5.71, 4.28], "O38": [10.49, 9.04, 5.04], "O39": [7.59, 8.79, 5.36], "O40": [4.85, 2.76, 1.59], "O41": [5.09, 6.25, 2.82], "O42": [9.86, 6.91, 6.44], "O43": [4.05, 2.05, 8.38], "O44": [5.1, 8.67, 1.5], "O45": [7.59, 5.12, 9.41], "O46": [1.25, 6.22, -0.11], "O47": [9.02, -0.09, 9.77], "O48": [3.81, 4.74, 8.21], "O49": [2.45, 8.43, 10.49], "O50": [1.62, 5.68, 3.09], "O51": [8.16, 10.02, 7.68], "O52": [7.44, 3.96, 2.23], "O53": [3.29, 8.52, 3.32], "O54": [0.8, 0.64, 2.0], "O55": [7.84, 10.41, 0.95], "O56": [4.06, 1.56, -0.35], "O57": [8.59, 3.05, 4.76], "O58": [6.32, 4.44, 4.81], "O59": [9.15, 1.08, 1.29], "O60": [1.45, 2.14, 7.64], "O61": [3.57, 10.86, 1.86], "O62": [10.12, 10.1, 2.32], "O63": [6.59, 1.1, 0.5], "O64": [7.26, 12.07, 2.9], "O65": [7.05, 8.5, 10.0], "O66": [6.07, 3.52, 7.81], "O67": [5.33, 10.14, 3.67], "O68": [1.95, 2.95, 1.56], "O69": [1.73, 7.52, 5.07], "O70": [9.23, 8.39, 0.35], "O71": [3.9, 3.2, 6.08], "O72": [0.03, 9.95, 10.64], "Si73": [7.0, 9.33, 6.71], "Si74": [9.64, 3.15, 10.04], "Si75": [2.3, 7.48, 0.33], "Si76": [6.91, 3.65, 9.17], "Si77": [5.07, 7.05, 1.38], "Si78": [0.38, 2.84, 6.69], "Si79": [5.72, 8.52, 9.04], "Si80": [8.79, 9.31, 1.65], "Si81": [0.07, 11.42, 3.08], "Si82": [4.45, 3.42, 7.59], "Si83": [8.87, 4.24, 1.58], "Si84": [7.67, 0.48, 1.53], "Si85": [1.13, 5.06, 9.76], "Si86": [9.09, 1.59, 5.17], "Si87": [3.94, 2.0, 4.99], "Si88": [7.89, 4.5, 5.12], "Si89": [5.47, 2.21, 0.18], "Zr90": [10.52, 0.35, 11.28], "Zr91": [8.9, 7.65, 4.44], "Zr92": [1.15, 8.77, 3.56], "Zr93": [3.38, 6.45, 4.18], "Zr94": [7.85, 6.7, 10.78], "Zr95": [2.25, 1.83, 9.44], "Zr96": [9.21, 9.27, 9.5], "Zr97": [0.13, 6.18, 1.83], "Zr98": [3.42, 6.66, 7.9], "Zr99": [1.64, 3.61, 3.38], "Zr100": [9.36, 5.58, 7.84], "Zr101": [8.28, 0.62, 8.04], "Zr102": [1.72, 9.8, 9.26], "Zr103": [4.66, 0.03, 7.9], "Zr104": [5.54, 4.06, 3.07], "Zr105": [2.9, 1.21, 1.49], "Zr106": [0.54, 8.17, 6.65], "Zr107": [6.13, 11.68, 4.51], "C108": [4.3, 9.6, 2.57]}}, "gap_in_hse06_ev": 5.61, "gap_in_r2scan_ev": 4.39, "levels": [{"charges": "+1/0", "above_valence_edge_in_hse06_ev": 1.07, "below_conduction_edge_in_hse06_ev": 4.54, "above_valence_edge_in_r2scan_ev": 0.25, "notes_on_hse06": ["Here the spin changes on the atoms beside the C, and hardly on the C itself."]}, {"charges": "0/−1", "above_valence_edge_in_hse06_ev": 5.23, "below_conduction_edge_in_hse06_ev": 0.38, "above_valence_edge_in_r2scan_ev": 4.24}, {"charges": "−1/−2", "above_valence_edge_in_hse06_ev": 2.98, "below_conduction_edge_in_hse06_ev": 2.63, "above_valence_edge_in_r2scan_ev": 2.15}, {"charges": "0/−2", "above_valence_edge_in_hse06_ev": 4.1, "below_conduction_edge_in_hse06_ev": 1.51, "above_valence_edge_in_r2scan_ev": 3.2}], "vertical_levels": [{"from_charge": "+1", "to_charge": "0", "above_valence_edge_in_hse06_ev": 3.12, "below_conduction_edge_in_hse06_ev": 2.48}, {"from_charge": "−1", "to_charge": "0", "above_valence_edge_in_hse06_ev": 0.5, "below_conduction_edge_in_hse06_ev": 5.1}, {"from_charge": "−1", "to_charge": "−2", "above_valence_edge_in_hse06_ev": 5.14, "below_conduction_edge_in_hse06_ev": 0.47}, {"from_charge": "−2", "to_charge": "−1", "above_valence_edge_in_hse06_ev": 1.11, "below_conduction_edge_in_hse06_ev": 4.5}], "u_by_charge_in_hse06_ev": {"−1": -2.24}, "states_in_hse06": [{"charge": "+1", "unpaired_electrons": 1, "carriers": "on or beside the defect", "lowest_of_the_charges_tried_at_fermi_levels": "below 1.07 eV", "formation_energy_in_r2scan_ev": 5.39, "correction_included_in_hse06_ev": 0.09, "bonds_of_the_added_C": "O at 1.26, O at 1.26, O at 1.31 Å", "atoms_with_most_spin": [{"atom": "O53", "spin": 0.74, "from_the_added_atom_angstrom": 2.7, "bonds": "Zr at 2.10, Zr at 2.11 Å"}, {"atom": "O69", "spin": 0.24, "from_the_added_atom_angstrom": 4.7, "bonds": "Zr at 2.06, Zr at 2.08, Zr at 2.17 Å"}], "other_minima": [{"uncorrected_energy_over_this_in_hse06_ev": 1.18, "unpaired_electrons": 1}], "unpaired_electrons_tried_in_either_method": [1], "starts": {"HSE06": 3, "r²SCAN": 12}, "largest_force_ev_per_angstrom": 0.029, "relaxed_positions_of_atoms_that_moved_over_0.15_angstrom": {"O3": [3.89, 6.38, 6.12], "O10": [6.34, 6.91, 0.67], "O41": [5.07, 6.35, 2.93], "O44": [4.8, 8.88, 1.63], "O53": [3.18, 8.33, 3.64], "O55": [7.67, 10.38, 1.03], "O61": [3.97, 10.92, 1.74], "O67": [5.31, 10.18, 3.34], "Si77": [5.06, 7.24, 1.56], "C108": [4.69, 10.03, 2.26]}}, {"charge": "0", "unpaired_electrons": 0, "lowest_of_the_charges_tried_at_fermi_levels": "above 1.07 eV and below 4.10 eV", "formation_energy_in_r2scan_ev": 5.63, "bonds_of_the_added_C": "O at 1.26, O at 1.26, O at 1.31 Å", "unpaired_electrons_tried_in_either_method": [0], "starts": {"HSE06": 1, "r²SCAN": 11}, "largest_force_ev_per_angstrom": 0.045, "relaxed_positions_of_atoms_that_moved_over_0.15_angstrom": {"O3": [4.14, 6.55, 6.11], "O6": [3.68, 6.83, 0.82], "O10": [6.3, 6.89, 0.63], "O16": [6.42, 8.17, 7.43], "O34": [1.29, 10.57, 3.82], "O38": [10.59, 8.91, 5.11], "O39": [7.69, 8.94, 5.24], "O42": [9.72, 6.89, 6.5], "O44": [4.98, 8.92, 1.61], "O53": [3.2, 8.15, 3.47], "O55": [7.68, 10.38, 1.03], "O61": [3.96, 10.88, 1.7], "O67": [5.24, 10.21, 3.38], "O69": [1.68, 7.19, 5.27], "Si77": [5.05, 7.25, 1.57], "Si79": [5.79, 8.52, 8.91], "Zr92": [1.29, 8.59, 3.66], "Zr106": [0.53, 7.99, 6.72], "C108": [4.7, 10.02, 2.25]}}, {"charge": "−1", "unpaired_electrons": 1, "carriers": "on or beside the defect", "formation_energy_in_r2scan_ev": 9.87, "correction_included_in_hse06_ev": 0.12, "bonds_of_the_added_C": "O at 1.22, O at 1.23 Å", "atoms_with_most_spin": [{"atom": "C108", "spin": 0.59}, {"atom": "O61", "spin": 0.16, "from_the_added_atom_angstrom": 1.2, "bonds": "C at 1.23, Zr at 2.21 Å"}, {"atom": "O67", "spin": 0.12, "from_the_added_atom_angstrom": 1.2, "bonds": "C at 1.22, Zr at 2.19 Å"}], "other_minima": [{"uncorrected_energy_over_this_in_hse06_ev": 0.13, "unpaired_electrons": 1}], "unpaired_electrons_tried_in_either_method": [1], "starts": {"HSE06": 2, "r²SCAN": 13}, "largest_force_ev_per_angstrom": 0.019, "relaxed_positions_of_atoms_that_moved_over_0.15_angstrom": {"O2": [8.07, 5.08, 6.78], "O3": [4.51, 6.6, 6.11], "O4": [7.75, 0.8, 5.77], "O6": [3.83, 6.85, 0.55], "O8": [5.09, 9.87, 8.81], "O10": [5.38, 5.11, 1.67], "O11": [8.28, 2.87, 9.08], "O14": [1.31, 6.11, 8.7], "O16": [6.56, 8.15, 7.4], "O17": [3.71, 4.5, 3.87], "O19": [2.5, 8.5, 7.66], "O20": [9.27, 3.28, 0.29], "O21": [10.44, 4.26, 2.45], "O23": [9.72, 0.97, 3.97], "O24": [1.64, 8.0, 1.67], "O26": [0.03, 9.13, 8.08], "O27": [10.47, 7.58, 2.95], "O28": [1.59, 0.74, 11.01], "O29": [10.58, 1.94, 9.69], "O30": [5.44, 1.94, 4.28], "O31": [4.78, 7.24, 9.05], "O34": [1.1, 11.02, 3.74], "O36": [5.98, 3.06, 10.55], "O38": [10.67, 9.01, 4.93], "O39": [7.74, 9.08, 5.19], "O40": [4.84, 2.42, 1.71], "O41": [4.62, 7.23, 3.01], "O42": [10.04, 6.99, 6.33], "O44": [6.39, 7.29, 0.82], "O45": [7.37, 5.16, 9.76], "O46": [1.35, 6.19, 0.04], "O48": [3.67, 4.6, 8.22], "O50": [1.6, 5.77, 3.31], "O51": [8.26, 10.13, 7.56], "O52": [7.66, 3.68, 2.32], "O53": [2.33, 8.33, 4.67], "O54": [0.61, 0.97, 1.93], "O55": [7.72, 10.23, 0.84], "O57": [8.59, 3.22, 4.95], "O59": [8.99, 0.89, 1.26], "O61": [3.48, 11.02, 1.79], "O62": [10.09, 10.23, 2.18], "O63": [6.46, 0.9, 0.38], "O64": [7.03, 11.76, 2.79], "O65": [7.14, 8.47, 9.83], "O67": [4.67, 10.26, 3.54], "O68": [2.03, 3.27, 1.7], "O69": [1.98, 6.3, 6.12], "O72": [0.04, 10.09, 10.43], "Si73": [7.13, 9.4, 6.61], "Si76": [6.82, 3.71, 9.33], "Si77": [5.09, 6.68, 1.57], "Si79": [5.83, 8.42, 8.85], "Si81": [-0.13, 11.66, 2.93], "Si83": [9.0, 4.18, 1.65], "Si84": [7.52, 0.27, 1.42], "Si88": [7.89, 4.69, 5.22], "Zr90": [10.4, 0.44, 11.16], "Zr91": [9.03, 7.76, 4.43], "Zr92": [1.08, 9.08, 3.39], "Zr93": [3.45, 6.49, 4.5], "Zr96": [9.29, 9.21, 9.32], "Zr98": [3.41, 6.51, 7.73], "Zr99": [1.78, 3.78, 3.59], "Zr100": [9.62, 5.74, 7.76], "Zr102": [1.71, 9.66, 9.11], "Zr104": [5.7, 3.83, 3.06], "Zr105": [2.75, 1.54, 1.46], "Zr106": [0.98, 8.0, 6.37], "C108": [3.75, 10.29, 2.74]}}, {"charge": "−2", "unpaired_electrons": 0, "carriers": "on or beside the defect", "lowest_of_the_charges_tried_at_fermi_levels": "above 4.10 eV", "formation_energy_in_r2scan_ev": 12.02, "correction_included_in_hse06_ev": 0.47, "bonds_of_the_added_C": "O at 1.27, O at 1.28, Zr at 2.28 Å", "unpaired_electrons_tried_in_either_method": [0, 2], "starts": {"HSE06": 1, "r²SCAN": 25}, "largest_force_ev_per_angstrom": 0.018, "relaxed_positions_of_atoms_that_moved_over_0.15_angstrom": {"O2": [8.13, 5.18, 6.8], "O3": [4.49, 6.63, 6.08], "O4": [7.72, 0.82, 5.75], "O6": [3.87, 6.87, 0.53], "O8": [5.13, 9.88, 8.77], "O10": [5.44, 5.17, 1.67], "O11": [8.3, 2.85, 9.09], "O14": [1.28, 6.08, 8.67], "O16": [6.55, 8.15, 7.35], "O17": [3.73, 4.52, 3.85], "O18": [5.89, 10.43, 6.21], "O19": [2.5, 8.54, 7.65], "O20": [9.18, 3.37, 0.3], "O21": [10.48, 4.29, 2.42], "O23": [9.61, 1.1, 3.88], "O24": [1.66, 7.98, 1.63], "O25": [10.62, 4.03, 7.32], "O26": [0.04, 9.19, 8.04], "O27": [10.55, 7.66, 2.94], "O28": [1.6, 0.53, 10.96], "O29": [10.62, 1.97, 9.82], "O30": [5.45, 1.98, 4.31], "O31": [4.78, 7.26, 9.02], "O34": [0.93, 11.13, 3.88], "O36": [5.96, 3.03, 10.54], "O37": [8.64, 5.88, 4.33], "O38": [10.7, 9.08, 4.88], "O39": [7.74, 9.07, 5.15], "O40": [4.9, 2.47, 1.73], "O41": [4.64, 7.27, 3.0], "O42": [10.11, 7.05, 6.3], "O44": [6.41, 7.35, 0.81], "O45": [7.36, 5.13, 9.82], "O46": [1.39, 6.18, 0.01], "O48": [3.69, 4.65, 8.24], "O50": [1.64, 5.77, 3.28], "O51": [8.23, 10.13, 7.52], "O52": [7.69, 3.75, 2.39], "O53": [2.35, 8.41, 4.59], "O54": [0.57, 0.98, 1.91], "O55": [7.71, 10.24, 0.83], "O56": [3.92, 1.59, -0.3], "O57": [8.58, 3.28, 5.02], "O58": [6.38, 4.65, 4.78], "O59": [8.96, 0.93, 1.17], "O61": [2.73, 10.54, 2.07], "O62": [10.08, 10.29, 2.13], "O63": [6.42, 0.88, 0.36], "O64": [7.07, 11.8, 2.78], "O65": [7.16, 8.47, 9.78], "O66": [6.05, 3.6, 7.96], "O67": [4.58, 10.59, 3.29], "O68": [2.1, 3.13, 1.72], "O69": [1.98, 6.38, 6.08], "O72": [0.01, 10.0, 10.43], "Si73": [7.11, 9.4, 6.55], "Si76": [6.84, 3.7, 9.36], "Si77": [5.12, 6.72, 1.56], "Si79": [5.84, 8.43, 8.81], "Si81": [-0.21, 11.73, 2.94], "Si83": [9.01, 4.24, 1.67], "Si84": [7.51, 0.28, 1.39], "Si86": [8.94, 1.74, 5.19], "Si88": [7.9, 4.76, 5.24], "Si89": [5.37, 2.09, 0.24], "Zr90": [10.41, 0.37, 11.16], "Zr91": [9.09, 7.81, 4.41], "Zr92": [1.16, 9.23, 3.31], "Zr93": [3.44, 6.51, 4.46], "Zr96": [9.28, 9.2, 9.26], "Zr97": [0.27, 6.22, 1.93], "Zr98": [3.4, 6.55, 7.69], "Zr99": [1.8, 3.74, 3.54], "Zr100": [9.74, 5.77, 7.73], "Zr102": [1.7, 9.7, 9.13], "Zr104": [5.71, 3.87, 3.07], "Zr105": [2.76, 1.31, 1.53], "Zr106": [1.01, 8.11, 6.31], "Zr107": [6.05, 11.57, 4.43], "C108": [3.82, 11.11, 2.42]}}]}